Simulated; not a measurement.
{"material": "amorphous Zr₀.₆Ca₀.₄O₁.₆ on GaN", "family": "amorphous insulators on GaN and silicon carbide", "design": {"channel": "GaN", "host": "Zr", "guest": "Ca", "share": 0.4, "nitrogen": 0}, "what": "one periodic stack of amorphous Zr₀.₆Ca₀.₄O₁.₆ and GaN(0001), with two interfaces", "formula": "Ca17Ga120Zr25H18N120O76", "method": "Quenched from the melt with the learned potential PET-MAD, and partly relaxed in r²SCAN with the channel's inner planes held. The barriers use this stack's line-up, HSE06 edges for the channel, and dielectric-dependent PBE0 edges for the vibrating glass. The channel is two mirrored halves, whose backs are capped with hydrogen and face each other across a gap.", "check_against_measurements": {"summary": "Barriers for holes were compared with 18 photoemission values from three groups, mostly of simple oxides on GaN. A change of insulator within one group's values was 0.63 eV off, against 1.03 eV for predicting no change, but among the metal oxides alone it was hardly better than predicting no change. Barriers for electrons failed the same check (1.6 eV off, no better than no change), and oxynitrides, the interface's own dipole and the other properties are unchecked.", "properties": {"barrier for holes": {"bar": "missed, with an error in a change of 0.63 eV, where 0.5 was allowed and predicting no change gives 1.03", "least_change_taken_as_resolved": "0.65 eV"}}, "failed": {"barrier for electrons": "an error in a change of 1.63 eV, against a bar of 0.50 and 1.60 for predicting no change"}}, "known_limit": "Against 12 measured cases on GaN and SiC, ten of this method's conduction edges were within about 0.8 eV, as often high as low. MgO's was about 3 eV too low, and that of an oxide of Al and Ti 1.5 eV too high. So a change in the barrier for electrons between insulators was no better than predicting none.", "caveats": ["By our own rule, a cell is partly crystallised if its cations' strongest Bragg peak is over half a perfect crystal's. Glassy ones have 0.15 to 0.4 of it, and some lie between.", "The hybrid's gaps of these glasses can miss those of real films by about 2 eV either way. Silica's is 9.9 eV against a measured 8.9 (Afanas'ev and Stesmans, 2000), and MgO's barriers on GaN are 2.3 eV for holes and 0.1 for electrons, against a measured 1.2 and 2.8 (Supardan and colleagues, 2019)."], "against_photoemission": "This very pair wasn't compared. In the check's ZrO₂ on GaN, the insulator's conduction edge over the channel's valence edge is 0.32 eV below one group's measured value, and the barrier for holes is 0.75 eV above one group's measured value. This design may miss by another amount.", "quench_ps": 13.8, "partly_crystallised": false, "strongest_bragg_peak_of_the_cations": 0.31, "barriers_ev": {"electrons": 2.031, "holes": 0.609}, "r2scan_gap_at_one_k_point_ev": 1.836, "largest_force_left_ev_angstrom": 0.209, "structure_from_learned_potential": {"lattice_angstrom": [[9.567, 5.524, 0.0], [-9.567, 5.524, 0.0], [0.0, 0.0, 46.557]], "sites_fractional": [["Ga", 0.003, 0.4947, 0.6018], ["Ga", 0.1662, 0.8259, 0.6019], ["Ga", 0.9975, 0.991, 0.6031], ["Ga", 0.1706, 0.3286, 0.6032], ["Ga", 0.336, 0.6653, 0.6022], ["Ga", 0.3343, 0.163, 0.5928], ["Ga", 0.5021, 0.4986, 0.6047], ["Ga", 0.6687, 0.8295, 0.6035], ["Ga", 0.5085, 0.9972, 0.602], ["Ga", 0.6656, 0.3268, 0.604], ["Ga", 0.8334, 0.6598, 0.6019], ["Ga", 0.8405, 0.1635, 0.604], ["N", 0.1686, 0.6627, 0.5877], ["N", 0.3371, 0.9954, 0.5891], ["N", 0.1642, 0.1588, 0.5883], ["N", 0.3356, 0.4961, 0.5897], ["N", 0.5043, 0.8303, 0.5882], ["N", 0.5012, 0.3318, 0.5882], ["N", 0.6676, 0.6627, 0.5892], ["N", 0.835, 0.9959, 0.5888], ["N", 0.6731, 0.1656, 0.5895], ["N", 0.8321, 0.4926, 0.5891], ["N", 0.0007, 0.8276, 0.5887], ["N", 0.0044, 0.3282, 0.5891], ["Ga", 0.1669, 0.6656, 0.5465], ["Ga", 0.3338, 0.9967, 0.5458], ["Ga", 0.1636, 0.1658, 0.5458], ["Ga", 0.3339, 0.4996, 0.5475], ["Ga", 0.501, 0.8324, 0.5468], ["Ga", 0.5031, 0.3365, 0.546], ["Ga", 0.6667, 0.6667, 0.5473], ["Ga", 0.8329, 0.9994, 0.5472], ["Ga", 0.6684, 0.1672, 0.5474], ["Ga", 0.8334, 0.4991, 0.5471], ["Ga", 0.9997, 0.8326, 0.5469], ["Ga", 0.0001, 0.3323, 0.5472], ["N", 0.0, 0.5, 0.5331], ["N", 0.1667, 0.8333, 0.5331], ["N", 0.0, 0.0, 0.5331], ["N", 0.1667, 0.3333, 0.5331], ["N", 0.3333, 0.6667, 0.5331], ["N", 0.3333, 0.1667, 0.5331], ["N", 0.5, 0.5, 0.5331], ["N", 0.6667, 0.8333, 0.5331], ["N", 0.5, 0.0, 0.5331], ["N", 0.6667, 0.3333, 0.5331], ["N", 0.8333, 0.6667, 0.5331], ["N", 0.8333, 0.1667, 0.5331], ["Ga", 0.0, 0.5, 0.4911], ["Ga", 0.1667, 0.8333, 0.4911], ["Ga", 0.0, 0.0, 0.4911], ["Ga", 0.1667, 0.3333, 0.4911], ["Ga", 0.3333, 0.6667, 0.4911], ["Ga", 0.3333, 0.1667, 0.4911], ["Ga", 0.5, 0.5, 0.4911], ["Ga", 0.6667, 0.8333, 0.4911], ["Ga", 0.5, 0.0, 0.4911], ["Ga", 0.6667, 0.3333, 0.4911], ["Ga", 0.8333, 0.6667, 0.4911], ["Ga", 0.8333, 0.1667, 0.4911], ["N", 0.1667, 0.6667, 0.4773], ["N", 0.3333, 1.0, 0.4773], ["N", 0.1667, 0.1667, 0.4773], ["N", 0.3333, 0.5, 0.4773], ["N", 0.5, 0.8333, 0.4773], ["N", 0.5, 0.3333, 0.4773], ["N", 0.6667, 0.6667, 0.4773], ["N", 0.8333, 1.0, 0.4773], ["N", 0.6667, 0.1667, 0.4773], ["N", 0.8333, 0.5, 0.4773], ["N", 0.0, 0.8333, 0.4773], ["N", 1.0, 0.3333, 0.4773], ["Ga", 0.1667, 0.6667, 0.4353], ["Ga", 0.3333, 1.0, 0.4353], ["Ga", 0.1667, 0.1667, 0.4353], ["Ga", 0.3333, 0.5, 0.4353], ["Ga", 0.5, 0.8333, 0.4353], ["Ga", 0.5, 0.3333, 0.4353], ["Ga", 0.6667, 0.6667, 0.4353], ["Ga", 0.8333, 1.0, 0.4353], ["Ga", 0.6667, 0.1667, 0.4353], ["Ga", 0.8333, 0.5, 0.4353], ["Ga", 0.0, 0.8333, 0.4353], ["Ga", 1.0, 0.3333, 0.4353], ["N", 0.0, 0.5, 0.4215], ["N", 0.1667, 0.8333, 0.4215], ["N", 0.0, 0.0, 0.4215], ["N", 0.1667, 0.3333, 0.4215], ["N", 0.3333, 0.6667, 0.4215], ["N", 0.3333, 0.1667, 0.4215], ["N", 0.5, 0.5, 0.4215], ["N", 0.6667, 0.8333, 0.4215], ["N", 0.5, 0.0, 0.4215], ["N", 0.6667, 0.3333, 0.4215], ["N", 0.8333, 0.6667, 0.4215], ["N", 0.8333, 0.1667, 0.4215], ["Ga", 0.0, 0.5, 0.3795], ["Ga", 0.1667, 0.8333, 0.3795], ["Ga", 0.0, 0.0, 0.3795], ["Ga", 0.1667, 0.3333, 0.3795], ["Ga", 0.3333, 0.6667, 0.3795], ["Ga", 0.3333, 0.1667, 0.3795], ["Ga", 0.5, 0.5, 0.3795], ["Ga", 0.6667, 0.8333, 0.3795], ["Ga", 0.5, 0.0, 0.3795], ["Ga", 0.6667, 0.3333, 0.3795], ["Ga", 0.8333, 0.6667, 0.3795], ["Ga", 0.8333, 0.1667, 0.3795], ["N", 0.1667, 0.6667, 0.3658], ["N", 0.3333, 1.0, 0.3658], ["N", 0.1667, 0.1667, 0.3658], ["N", 0.3333, 0.5, 0.3658], ["N", 0.5, 0.8333, 0.3658], ["N", 0.5, 0.3333, 0.3658], ["N", 0.6667, 0.6667, 0.3658], ["N", 0.8333, 1.0, 0.3658], ["N", 0.6667, 0.1667, 0.3658], ["N", 0.8333, 0.5, 0.3658], ["N", 0.0, 0.8333, 0.3658], ["N", 1.0, 0.3333, 0.3658], ["H", 0.3333, 1.0, 0.3439], ["H", 0.1667, 0.1667, 0.3439], ["H", 0.3333, 0.5, 0.3439], ["H", 0.5, 0.8333, 0.3439], ["H", 0.6667, 0.6667, 0.3439], ["H", 0.6667, 0.1667, 0.3439], ["H", 0.8333, 0.5, 0.3439], ["H", 0.0, 0.8333, 0.3439], ["H", 1.0, 0.3333, 0.3439], ["Ga", 0.0008, 0.5027, 0.9989], ["Ga", 0.1673, 0.8349, 0.0002], ["Ga", 0.9984, 0.0037, 0.9992], ["Ga", 0.1659, 0.3369, 0.0003], ["Ga", 0.3332, 0.6698, 0.001], ["Ga", 0.3309, 0.1686, 0.0008], ["Ga", 0.4968, 0.4977, 0.0], ["Ga", 0.6679, 0.8397, 0.999], ["Ga", 0.5005, 0.0053, 0.9979], ["Ga", 0.6615, 0.3327, 0.9968], ["Ga", 0.8333, 0.6697, 0.0077], ["Ga", 0.8318, 0.1667, 0.9993], ["N", 0.1649, 0.6673, 0.0139], ["N", 0.3328, 0.0012, 0.0135], ["N", 0.1635, 0.1687, 0.0139], ["N", 0.3346, 0.5036, 0.0143], ["N", 0.5005, 0.8373, 0.0134], ["N", 0.5004, 0.3347, 0.014], ["N", 0.6645, 0.6689, 0.0128], ["N", 0.8329, 0.0017, 0.0141], ["N", 0.6668, 0.1713, 0.0126], ["N", 0.8309, 0.4997, 0.0125], ["N", 0.0008, 0.8369, 0.0141], ["N", 0.9971, 0.3359, 0.0136], ["Ga", 0.1664, 0.6664, 0.0558], ["Ga", 0.3343, 0.0004, 0.0554], ["Ga", 0.1664, 0.1672, 0.0557], ["Ga", 0.3332, 0.5003, 0.0559], ["Ga", 0.5002, 0.8346, 0.0553], ["Ga", 0.5006, 0.3333, 0.0556], ["Ga", 0.6642, 0.6671, 0.0562], ["Ga", 0.8335, 0.0006, 0.0556], ["Ga", 0.6666, 0.1671, 0.0548], ["Ga", 0.8328, 0.4972, 0.0559], ["Ga", 0.0024, 0.8361, 0.0566], ["Ga", 0.9995, 0.3332, 0.0554], ["N", 0.0, 0.5, 0.0695], ["N", 0.1667, 0.8333, 0.0695], ["N", 0.0, 0.0, 0.0695], ["N", 0.1667, 0.3333, 0.0695], ["N", 0.3333, 0.6667, 0.0695], ["N", 0.3333, 0.1667, 0.0695], ["N", 0.5, 0.5, 0.0695], ["N", 0.6667, 0.8333, 0.0695], ["N", 0.5, 0.0, 0.0695], ["N", 0.6667, 0.3333, 0.0695], ["N", 0.8333, 0.6667, 0.0695], ["N", 0.8333, 0.1667, 0.0695], ["Ga", 0.0, 0.5, 0.1116], ["Ga", 0.1667, 0.8333, 0.1116], ["Ga", 0.0, 0.0, 0.1116], ["Ga", 0.1667, 0.3333, 0.1116], ["Ga", 0.3333, 0.6667, 0.1116], ["Ga", 0.3333, 0.1667, 0.1116], ["Ga", 0.5, 0.5, 0.1116], ["Ga", 0.6667, 0.8333, 0.1116], ["Ga", 0.5, 0.0, 0.1116], ["Ga", 0.6667, 0.3333, 0.1116], ["Ga", 0.8333, 0.6667, 0.1116], ["Ga", 0.8333, 0.1667, 0.1116], ["N", 0.1667, 0.6667, 0.1253], ["N", 0.3333, 1.0, 0.1253], ["N", 0.1667, 0.1667, 0.1253], ["N", 0.3333, 0.5, 0.1253], ["N", 0.5, 0.8333, 0.1253], ["N", 0.5, 0.3333, 0.1253], ["N", 0.6667, 0.6667, 0.1253], ["N", 0.8333, 1.0, 0.1253], ["N", 0.6667, 0.1667, 0.1253], ["N", 0.8333, 0.5, 0.1253], ["N", 0.0, 0.8333, 0.1253], ["N", 1.0, 0.3333, 0.1253], ["Ga", 0.1667, 0.6667, 0.1674], ["Ga", 0.3333, 1.0, 0.1674], ["Ga", 0.1667, 0.1667, 0.1674], ["Ga", 0.3333, 0.5, 0.1674], ["Ga", 0.5, 0.8333, 0.1674], ["Ga", 0.5, 0.3333, 0.1674], ["Ga", 0.6667, 0.6667, 0.1674], ["Ga", 0.8333, 1.0, 0.1674], ["Ga", 0.6667, 0.1667, 0.1674], ["Ga", 0.8333, 0.5, 0.1674], ["Ga", 0.0, 0.8333, 0.1674], ["Ga", 1.0, 0.3333, 0.1674], ["N", 0.0, 0.5, 0.1811], ["N", 0.1667, 0.8333, 0.1811], ["N", 0.0, 0.0, 0.1811], ["N", 0.1667, 0.3333, 0.1811], ["N", 0.3333, 0.6667, 0.1811], ["N", 0.3333, 0.1667, 0.1811], ["N", 0.5, 0.5, 0.1811], ["N", 0.6667, 0.8333, 0.1811], ["N", 0.5, 0.0, 0.1811], ["N", 0.6667, 0.3333, 0.1811], ["N", 0.8333, 0.6667, 0.1811], ["N", 0.8333, 0.1667, 0.1811], ["Ga", 0.0, 0.5, 0.2231], ["Ga", 0.1667, 0.8333, 0.2231], ["Ga", 0.0, 0.0, 0.2231], ["Ga", 0.1667, 0.3333, 0.2231], ["Ga", 0.3333, 0.6667, 0.2231], ["Ga", 0.3333, 0.1667, 0.2231], ["Ga", 0.5, 0.5, 0.2231], ["Ga", 0.6667, 0.8333, 0.2231], ["Ga", 0.5, 0.0, 0.2231], ["Ga", 0.6667, 0.3333, 0.2231], ["Ga", 0.8333, 0.6667, 0.2231], ["Ga", 0.8333, 0.1667, 0.2231], ["N", 0.1667, 0.6667, 0.2369], ["N", 0.3333, 1.0, 0.2369], ["N", 0.1667, 0.1667, 0.2369], ["N", 0.3333, 0.5, 0.2369], ["N", 0.5, 0.8333, 0.2369], ["N", 0.5, 0.3333, 0.2369], ["N", 0.6667, 0.6667, 0.2369], ["N", 0.8333, 1.0, 0.2369], ["N", 0.6667, 0.1667, 0.2369], ["N", 0.8333, 0.5, 0.2369], ["N", 0.0, 0.8333, 0.2369], ["N", 1.0, 0.3333, 0.2369], ["H", 0.3333, 1.0, 0.2588], ["H", 0.1667, 0.1667, 0.2588], ["H", 0.3333, 0.5, 0.2588], ["H", 0.5, 0.8333, 0.2588], ["H", 0.6667, 0.6667, 0.2588], ["H", 0.6667, 0.1667, 0.2588], ["H", 0.8333, 0.5, 0.2588], ["H", 0.0, 0.8333, 0.2588], ["H", 1.0, 0.3333, 0.2588], ["O", 0.8498, 0.5066, 0.6909], ["Ca", 0.3671, 0.1958, 0.666], ["Zr", 0.6843, 0.0184, 0.6694], ["Ca", 0.9457, 0.7854, 0.8694], ["O", 0.3386, 0.0002, 0.688], ["O", 0.1813, 0.3003, 0.6421], ["O", 0.8205, 0.2666, 0.8056], ["O", 0.1728, 0.1235, 0.692], ["O", 0.3115, 0.692, 0.7662], ["O", 0.6223, 0.408, 0.9019], ["Zr", 0.3459, 0.8367, 0.6661], ["Zr", 0.3389, 0.5125, 0.9353], ["Zr", 0.3535, 0.1195, 0.8662], ["O", 0.1689, 0.3711, 0.9619], ["O", 0.6957, 0.1639, 0.693], ["O", 0.0492, 0.7009, 0.9018], ["O", 0.3556, 0.3614, 0.7556], ["O", 0.6832, 0.4802, 0.7472], ["O", 0.6911, 0.8372, 0.6431], ["Ca", 0.8876, 0.3291, 0.7141], ["O", 0.153, 0.822, 0.9609], ["O", 0.4867, 0.5984, 0.8077], ["O", 0.5124, 0.0087, 0.9587], ["O", 0.1693, 0.8357, 0.7934], ["O", 0.7199, 0.6224, 0.856], ["Ca", 0.3831, 0.3606, 0.8041], ["O", 0.624, 0.1947, 0.7672], ["O", 0.5175, 0.4893, 0.6434], ["O", 0.0406, 0.2754, 0.8402], ["O", 0.8418, 0.9843, 0.6903], ["O", 0.011, 0.4989, 0.6406], ["Ca", 0.2525, 0.7452, 0.8678], ["O", 0.5912, 0.6906, 0.7482], ["O", 0.4805, 0.4817, 0.9604], ["O", 0.168, 0.504, 0.9128], ["Zr", 0.9771, 0.4191, 0.8306], ["O", 0.996, 0.1722, 0.9125], ["O", 0.3821, 0.1298, 0.909], ["Ca", 0.5216, 0.0873, 0.7246], ["O", 0.8371, 0.6542, 0.6426], ["O", 0.9468, 0.5385, 0.8001], ["O", 0.8857, 0.1802, 0.7485], ["O", 0.0693, 0.3121, 0.6974], ["O", 0.6749, 0.8561, 0.9596], ["O", 0.851, 0.3405, 0.9119], ["Zr", 0.1758, 0.9605, 0.7174], ["Ca", 0.3962, 0.0173, 0.7937], ["Ca", 0.6343, 0.1733, 0.9171], ["O", 0.7171, 0.6555, 0.6975], ["O", 0.5085, 0.3579, 0.697], ["Ca", 0.8066, 0.9085, 0.7406], ["O", 0.8466, 0.1646, 0.9599], ["O", 0.8656, 0.7513, 0.7641], ["O", 0.3182, 0.0278, 0.7478], ["O", 0.0463, 0.0027, 0.7423], ["O", 0.6415, 0.4281, 0.8089], ["O", 0.1517, 0.1216, 0.7983], ["Zr", 0.834, 0.818, 0.6679], ["O", 0.9286, 0.501, 0.7477], ["Zr", 0.8482, 0.9863, 0.9312], ["O", 0.5021, 0.8616, 0.6939], ["Zr", 0.4091, 0.7165, 0.813], ["Zr", 0.0512, 0.9247, 0.7838], ["O", 0.3412, 0.365, 0.9111], ["Zr", 0.1625, 0.6855, 0.9335], ["Zr", 0.6594, 0.4723, 0.6684], ["O", 0.9887, 0.988, 0.9601], ["O", 0.663, 0.9787, 0.9078], ["O", 0.1342, 0.0733, 0.8637], ["O", 0.1714, 0.816, 0.6412], ["O", 0.3343, 0.6802, 0.9606], ["Zr", 0.4604, 0.7461, 0.7339], ["Ca", 0.1655, 0.285, 0.8802], ["O", 0.8593, 0.453, 0.8561], ["Zr", 0.8724, 0.6396, 0.7288], ["Ca", 0.2498, 0.5012, 0.6725], ["Zr", 0.5086, 0.8525, 0.9351], ["O", 0.9512, 0.8602, 0.8224], ["O", 0.8574, 0.9987, 0.791], ["Ca", 0.1719, 0.0009, 0.9348], ["O", 0.3353, 0.9573, 0.8447], ["O", 0.3451, 0.6831, 0.6409], ["Ca", 0.7251, 0.6806, 0.8074], ["O", 0.9948, 0.9783, 0.6427], ["O", 0.5193, 0.988, 0.6415], ["Zr", 0.9711, 0.059, 0.8324], ["O", 0.5783, 0.1928, 0.8645], ["O", 0.649, 0.3442, 0.9572], ["O", 0.6116, 0.9464, 0.7459], ["O", 0.1904, 0.5961, 0.8233], ["Zr", 0.7401, 0.0873, 0.779], ["O", 0.8559, 0.1479, 0.6435], ["O", 0.9904, 0.7986, 0.6923], ["Zr", 0.0188, 0.6435, 0.6661], ["Zr", 0.9886, 0.3268, 0.935], ["Zr", 0.6518, 0.411, 0.8579], ["Ca", 0.1199, 0.2307, 0.7442], ["Zr", 0.5062, 0.4858, 0.7308], ["O", 0.4874, 0.6762, 0.9146], ["Zr", 0.7521, 0.3945, 0.78], ["O", 0.3274, 0.1734, 0.962], ["O", 0.6273, 0.3142, 0.6423], ["O", 0.1873, 0.6718, 0.688], ["Zr", 0.112, 0.6583, 0.7736], ["Zr", 0.0359, 0.161, 0.6702], ["O", 0.4587, 0.7689, 0.8535], ["Ca", 0.826, 0.5139, 0.9256], ["O", 0.0892, 0.7616, 0.739], ["O", 0.4246, 0.3093, 0.8487], ["O", 0.5433, 0.9329, 0.8038], ["O", 0.3941, 0.5661, 0.7104], ["Ca", 0.6424, 0.7577, 0.8785], ["O", 0.8526, 0.8492, 0.9055], ["O", 0.7907, 0.9671, 0.8508], ["Ca", 0.6049, 0.0076, 0.8524], ["O", 0.9992, 0.5136, 0.9586], ["O", 0.3358, 0.8238, 0.9119], ["Zr", 0.4683, 0.3174, 0.9342]]}, "structure_after_r2scan": {"lattice_angstrom": [[9.567, 5.524, 0.0], [-9.567, 5.524, 0.0], [0.0, 0.0, 46.557]], "sites_fractional": [["Ga", 0.0033, 0.4968, 0.6028], ["Ga", 0.1634, 0.8265, 0.6017], ["Ga", 0.9958, 0.992, 0.604], ["Ga", 0.1695, 0.3295, 0.6041], ["Ga", 0.3349, 0.6684, 0.6029], ["Ga", 0.3344, 0.1631, 0.5929], ["Ga", 0.5002, 0.4967, 0.6055], ["Ga", 0.6668, 0.8306, 0.6037], ["Ga", 0.5071, 0.999, 0.6019], ["Ga", 0.6687, 0.3296, 0.6037], ["Ga", 0.8318, 0.661, 0.6024], ["Ga", 0.8372, 0.1637, 0.6043], ["N", 0.1672, 0.6639, 0.5878], ["N", 0.3352, 0.9949, 0.5888], ["N", 0.1641, 0.16, 0.5889], ["N", 0.3348, 0.4979, 0.5904], ["N", 0.5033, 0.832, 0.5884], ["N", 0.5018, 0.3317, 0.5885], ["N", 0.6652, 0.6621, 0.5897], ["N", 0.8339, 0.9971, 0.589], ["N", 0.672, 0.1664, 0.5892], ["N", 0.8345, 0.4962, 0.5891], ["N", 0.9982, 0.8291, 0.5888], ["N", 0.0033, 0.3294, 0.5897], ["Ga", 0.1667, 0.6656, 0.5467], ["Ga", 0.3337, 0.9966, 0.5459], ["Ga", 0.1632, 0.1659, 0.5462], ["Ga", 0.3338, 0.5001, 0.548], ["Ga", 0.5008, 0.8326, 0.547], ["Ga", 0.5034, 0.3366, 0.5462], ["Ga", 0.6664, 0.6665, 0.5476], ["Ga", 0.8327, 0.9996, 0.5475], ["Ga", 0.6684, 0.1672, 0.5473], ["Ga", 0.834, 0.4999, 0.5473], ["Ga", 0.9991, 0.8328, 0.5471], ["Ga", 1.0, 0.3327, 0.5476], ["N", 0.0, 0.5, 0.5331], ["N", 0.1667, 0.8333, 0.5331], ["N", 0.0, 0.0, 0.5331], ["N", 0.1667, 0.3333, 0.5331], ["N", 0.3333, 0.6667, 0.5331], ["N", 0.3333, 0.1667, 0.5331], ["N", 0.5, 0.5, 0.5331], ["N", 0.6667, 0.8333, 0.5331], ["N", 0.5, 0.0, 0.5331], ["N", 0.6667, 0.3333, 0.5331], ["N", 0.8333, 0.6667, 0.5331], ["N", 0.8333, 0.1667, 0.5331], ["Ga", 0.0, 0.5, 0.4911], ["Ga", 0.1667, 0.8333, 0.4911], ["Ga", 0.0, 0.0, 0.4911], ["Ga", 0.1667, 0.3333, 0.4911], ["Ga", 0.3333, 0.6667, 0.4911], ["Ga", 0.3333, 0.1667, 0.4911], ["Ga", 0.5, 0.5, 0.4911], ["Ga", 0.6667, 0.8333, 0.4911], ["Ga", 0.5, 0.0, 0.4911], ["Ga", 0.6667, 0.3333, 0.4911], ["Ga", 0.8333, 0.6667, 0.4911], ["Ga", 0.8333, 0.1667, 0.4911], ["N", 0.1667, 0.6667, 0.4773], ["N", 0.3333, 1.0, 0.4773], ["N", 0.1667, 0.1667, 0.4773], ["N", 0.3333, 0.5, 0.4773], ["N", 0.5, 0.8333, 0.4773], ["N", 0.5, 0.3333, 0.4773], ["N", 0.6667, 0.6667, 0.4773], ["N", 0.8333, 1.0, 0.4773], ["N", 0.6667, 0.1667, 0.4773], ["N", 0.8333, 0.5, 0.4773], ["N", 0.0, 0.8333, 0.4773], ["N", 1.0, 0.3333, 0.4773], ["Ga", 0.1667, 0.6667, 0.4353], ["Ga", 0.3333, 1.0, 0.4353], ["Ga", 0.1667, 0.1667, 0.4353], ["Ga", 0.3333, 0.5, 0.4353], ["Ga", 0.5, 0.8333, 0.4353], ["Ga", 0.5, 0.3333, 0.4353], ["Ga", 0.6667, 0.6667, 0.4353], ["Ga", 0.8333, 1.0, 0.4353], ["Ga", 0.6667, 0.1667, 0.4353], ["Ga", 0.8333, 0.5, 0.4353], ["Ga", 0.0, 0.8333, 0.4353], ["Ga", 1.0, 0.3333, 0.4353], ["N", 0.0, 0.5, 0.4215], ["N", 0.1667, 0.8333, 0.4215], ["N", 0.0, 0.0, 0.4215], ["N", 0.1667, 0.3333, 0.4215], ["N", 0.3333, 0.6667, 0.4215], ["N", 0.3333, 0.1667, 0.4215], ["N", 0.5, 0.5, 0.4215], ["N", 0.6667, 0.8333, 0.4215], ["N", 0.5, 0.0, 0.4215], ["N", 0.6667, 0.3333, 0.4215], ["N", 0.8333, 0.6667, 0.4215], ["N", 0.8333, 0.1667, 0.4215], ["Ga", 0.0, 0.5, 0.3795], ["Ga", 0.1667, 0.8333, 0.3795], ["Ga", 0.0, 0.0, 0.3795], ["Ga", 0.1667, 0.3333, 0.3795], ["Ga", 0.3333, 0.6667, 0.3795], ["Ga", 0.3333, 0.1667, 0.3795], ["Ga", 0.5, 0.5, 0.3795], ["Ga", 0.6667, 0.8333, 0.3795], ["Ga", 0.5, 0.0, 0.3795], ["Ga", 0.6667, 0.3333, 0.3795], ["Ga", 0.8333, 0.6667, 0.3795], ["Ga", 0.8333, 0.1667, 0.3795], ["N", 0.1667, 0.6667, 0.3658], ["N", 0.3333, 1.0, 0.3658], ["N", 0.1667, 0.1667, 0.3658], ["N", 0.3333, 0.5, 0.3658], ["N", 0.5, 0.8333, 0.3658], ["N", 0.5, 0.3333, 0.3658], ["N", 0.6667, 0.6667, 0.3658], ["N", 0.8333, 1.0, 0.3658], ["N", 0.6667, 0.1667, 0.3658], ["N", 0.8333, 0.5, 0.3658], ["N", 0.0, 0.8333, 0.3658], ["N", 1.0, 0.3333, 0.3658], ["H", 0.3333, 1.0, 0.3439], ["H", 0.1667, 0.1667, 0.3439], ["H", 0.3333, 0.5, 0.3439], ["H", 0.5, 0.8333, 0.3439], ["H", 0.6667, 0.6667, 0.3439], ["H", 0.6667, 0.1667, 0.3439], ["H", 0.8333, 0.5, 0.3439], ["H", 0.0, 0.8333, 0.3439], ["H", 1.0, 0.3333, 0.3439], ["Ga", 0.0008, 0.5046, 0.9988], ["Ga", 0.1676, 0.8372, 0.9998], ["Ga", 0.9983, 0.0049, 0.9986], ["Ga", 0.1648, 0.3379, 0.0], ["Ga", 0.3325, 0.6705, 0.0007], ["Ga", 0.3306, 0.17, 0.0005], ["Ga", 0.4952, 0.499, 0.9998], ["Ga", 0.6672, 0.8408, 0.999], ["Ga", 0.5001, 0.0052, 0.9985], ["Ga", 0.6615, 0.3351, 0.9973], ["Ga", 0.8333, 0.6709, 0.0073], ["Ga", 0.8314, 0.1688, 0.9989], ["N", 0.1652, 0.6695, 0.0139], ["N", 0.333, 0.003, 0.0136], ["N", 0.163, 0.1699, 0.0138], ["N", 0.3331, 0.5043, 0.0143], ["N", 0.5, 0.8374, 0.0136], ["N", 0.4998, 0.3365, 0.0141], ["N", 0.6642, 0.6698, 0.0128], ["N", 0.8329, 0.0036, 0.0138], ["N", 0.6664, 0.1725, 0.0128], ["N", 0.8311, 0.5013, 0.0129], ["N", 0.0006, 0.8385, 0.0139], ["N", 0.9966, 0.3372, 0.0136], ["Ga", 0.1665, 0.6668, 0.0555], ["Ga", 0.3342, 0.0007, 0.0553], ["Ga", 0.1662, 0.1674, 0.0554], ["Ga", 0.3329, 0.5003, 0.0557], ["Ga", 0.5, 0.8344, 0.0553], ["Ga", 0.5003, 0.3334, 0.0555], ["Ga", 0.664, 0.6671, 0.056], ["Ga", 0.8336, 0.001, 0.0553], ["Ga", 0.6667, 0.1673, 0.0547], ["Ga", 0.8328, 0.4975, 0.0558], ["Ga", 0.0024, 0.8364, 0.0563], ["Ga", 0.9994, 0.3334, 0.0552], ["N", 0.0, 0.5, 0.0695], ["N", 0.1667, 0.8333, 0.0695], ["N", 0.0, 0.0, 0.0695], ["N", 0.1667, 0.3333, 0.0695], ["N", 0.3333, 0.6667, 0.0695], ["N", 0.3333, 0.1667, 0.0695], ["N", 0.5, 0.5, 0.0695], ["N", 0.6667, 0.8333, 0.0695], ["N", 0.5, 0.0, 0.0695], ["N", 0.6667, 0.3333, 0.0695], ["N", 0.8333, 0.6667, 0.0695], ["N", 0.8333, 0.1667, 0.0695], ["Ga", 0.0, 0.5, 0.1116], ["Ga", 0.1667, 0.8333, 0.1116], ["Ga", 0.0, 0.0, 0.1116], ["Ga", 0.1667, 0.3333, 0.1116], ["Ga", 0.3333, 0.6667, 0.1116], ["Ga", 0.3333, 0.1667, 0.1116], ["Ga", 0.5, 0.5, 0.1116], ["Ga", 0.6667, 0.8333, 0.1116], ["Ga", 0.5, 0.0, 0.1116], ["Ga", 0.6667, 0.3333, 0.1116], ["Ga", 0.8333, 0.6667, 0.1116], ["Ga", 0.8333, 0.1667, 0.1116], ["N", 0.1667, 0.6667, 0.1253], ["N", 0.3333, 1.0, 0.1253], ["N", 0.1667, 0.1667, 0.1253], ["N", 0.3333, 0.5, 0.1253], ["N", 0.5, 0.8333, 0.1253], ["N", 0.5, 0.3333, 0.1253], ["N", 0.6667, 0.6667, 0.1253], ["N", 0.8333, 1.0, 0.1253], ["N", 0.6667, 0.1667, 0.1253], ["N", 0.8333, 0.5, 0.1253], ["N", 0.0, 0.8333, 0.1253], ["N", 1.0, 0.3333, 0.1253], ["Ga", 0.1667, 0.6667, 0.1674], ["Ga", 0.3333, 1.0, 0.1674], ["Ga", 0.1667, 0.1667, 0.1674], ["Ga", 0.3333, 0.5, 0.1674], ["Ga", 0.5, 0.8333, 0.1674], ["Ga", 0.5, 0.3333, 0.1674], ["Ga", 0.6667, 0.6667, 0.1674], ["Ga", 0.8333, 1.0, 0.1674], ["Ga", 0.6667, 0.1667, 0.1674], ["Ga", 0.8333, 0.5, 0.1674], ["Ga", 0.0, 0.8333, 0.1674], ["Ga", 1.0, 0.3333, 0.1674], ["N", 0.0, 0.5, 0.1811], ["N", 0.1667, 0.8333, 0.1811], ["N", 0.0, 0.0, 0.1811], ["N", 0.1667, 0.3333, 0.1811], ["N", 0.3333, 0.6667, 0.1811], ["N", 0.3333, 0.1667, 0.1811], ["N", 0.5, 0.5, 0.1811], ["N", 0.6667, 0.8333, 0.1811], ["N", 0.5, 0.0, 0.1811], ["N", 0.6667, 0.3333, 0.1811], ["N", 0.8333, 0.6667, 0.1811], ["N", 0.8333, 0.1667, 0.1811], ["Ga", 0.0, 0.5, 0.2231], ["Ga", 0.1667, 0.8333, 0.2231], ["Ga", 0.0, 0.0, 0.2231], ["Ga", 0.1667, 0.3333, 0.2231], ["Ga", 0.3333, 0.6667, 0.2231], ["Ga", 0.3333, 0.1667, 0.2231], ["Ga", 0.5, 0.5, 0.2231], ["Ga", 0.6667, 0.8333, 0.2231], ["Ga", 0.5, 0.0, 0.2231], ["Ga", 0.6667, 0.3333, 0.2231], ["Ga", 0.8333, 0.6667, 0.2231], ["Ga", 0.8333, 0.1667, 0.2231], ["N", 0.1667, 0.6667, 0.2369], ["N", 0.3333, 1.0, 0.2369], ["N", 0.1667, 0.1667, 0.2369], ["N", 0.3333, 0.5, 0.2369], ["N", 0.5, 0.8333, 0.2369], ["N", 0.5, 0.3333, 0.2369], ["N", 0.6667, 0.6667, 0.2369], ["N", 0.8333, 1.0, 0.2369], ["N", 0.6667, 0.1667, 0.2369], ["N", 0.8333, 0.5, 0.2369], ["N", 0.0, 0.8333, 0.2369], ["N", 1.0, 0.3333, 0.2369], ["H", 0.3333, 1.0, 0.2588], ["H", 0.1667, 0.1667, 0.2588], ["H", 0.3333, 0.5, 0.2588], ["H", 0.5, 0.8333, 0.2588], ["H", 0.6667, 0.6667, 0.2588], ["H", 0.6667, 0.1667, 0.2588], ["H", 0.8333, 0.5, 0.2588], ["H", 0.0, 0.8333, 0.2588], ["H", 1.0, 0.3333, 0.2588], ["O", 0.8477, 0.513, 0.692], ["Ca", 0.3432, 0.2255, 0.6655], ["Zr", 0.6718, 0.0269, 0.6709], ["Ca", 0.9595, 0.8209, 0.8705], ["O", 0.3287, 0.0175, 0.6874], ["O", 0.1772, 0.3019, 0.6432], ["O", 0.8135, 0.2711, 0.8038], ["O", 0.1579, 0.1334, 0.6933], ["O", 0.3048, 0.7003, 0.765], ["O", 0.6224, 0.4259, 0.9015], ["Zr", 0.3383, 0.8535, 0.6655], ["Zr", 0.3318, 0.5095, 0.9343], ["Zr", 0.3713, 0.1232, 0.8697], ["O", 0.1636, 0.3725, 0.9619], ["O", 0.6819, 0.1692, 0.6952], ["O", 0.046, 0.7081, 0.9024], ["O", 0.3578, 0.3753, 0.7557], ["O", 0.6782, 0.4898, 0.7476], ["O", 0.6799, 0.8352, 0.6431], ["Ca", 0.8807, 0.3363, 0.7152], ["O", 0.156, 0.8305, 0.9607], ["O", 0.4908, 0.61, 0.8069], ["O", 0.5119, 0.0044, 0.9597], ["O", 0.1686, 0.842, 0.7958], ["O", 0.7301, 0.631, 0.856], ["Ca", 0.3977, 0.3782, 0.8042], ["O", 0.6027, 0.2048, 0.768], ["O", 0.5029, 0.469, 0.6441], ["O", 0.0289, 0.2671, 0.8396], ["O", 0.8282, 0.9874, 0.6903], ["O", 0.0177, 0.5086, 0.6418], ["Ca", 0.2474, 0.7492, 0.8675], ["O", 0.579, 0.7013, 0.746], ["O", 0.4761, 0.4869, 0.9605], ["O", 0.1641, 0.5104, 0.9134], ["Zr", 0.9699, 0.4152, 0.8297], ["O", 0.9884, 0.1742, 0.912], ["O", 0.4134, 0.1399, 0.9124], ["Ca", 0.5029, 0.1492, 0.7232], ["O", 0.8312, 0.6572, 0.6431], ["O", 0.9358, 0.5464, 0.8018], ["O", 0.8745, 0.1841, 0.7487], ["O", 0.0548, 0.3202, 0.6962], ["O", 0.6727, 0.8568, 0.9598], ["O", 0.849, 0.3517, 0.9132], ["Zr", 0.1611, 0.9661, 0.716], ["Ca", 0.3888, 0.0262, 0.7952], ["Ca", 0.6417, 0.1744, 0.9214], ["O", 0.7058, 0.6544, 0.6969], ["O", 0.5073, 0.3537, 0.6985], ["Ca", 0.791, 0.914, 0.7408], ["O", 0.8418, 0.1708, 0.9595], ["O", 0.8558, 0.7591, 0.7651], ["O", 0.2925, 0.0416, 0.7491], ["O", 0.0263, 0.002, 0.7403], ["O", 0.6388, 0.4386, 0.8098], ["O", 0.1205, 0.1269, 0.7931], ["Zr", 0.8204, 0.8201, 0.6682], ["O", 0.9266, 0.5119, 0.7488], ["Zr", 0.8445, 0.9883, 0.9314], ["O", 0.4917, 0.8622, 0.6913], ["Zr", 0.4064, 0.7233, 0.8113], ["Zr", 0.0535, 0.9274, 0.7801], ["O", 0.3291, 0.3548, 0.9116], ["Zr", 0.1596, 0.6904, 0.9335], ["Zr", 0.6587, 0.4702, 0.6693], ["O", 0.9887, 0.9917, 0.9596], ["O", 0.6595, 0.9786, 0.9081], ["O", 0.1607, 0.0493, 0.879], ["O", 0.1606, 0.8234, 0.641], ["O", 0.3324, 0.6805, 0.9606], ["Zr", 0.4453, 0.7542, 0.7315], ["Ca", 0.156, 0.2521, 0.879], ["O", 0.8589, 0.4485, 0.8565], ["Zr", 0.8681, 0.648, 0.7301], ["Ca", 0.2311, 0.5108, 0.6721], ["Zr", 0.5043, 0.8495, 0.9349], ["O", 0.9564, 0.8858, 0.8204], ["O", 0.8074, 0.9843, 0.7889], ["Ca", 0.178, 0.0115, 0.932], ["O", 0.3496, 0.9646, 0.846], ["O", 0.336, 0.695, 0.6411], ["Ca", 0.7288, 0.6945, 0.8089], ["O", 0.9852, 0.9813, 0.6434], ["O", 0.5139, 0.0001, 0.6414], ["Zr", 0.9315, 0.0589, 0.8229], ["O", 0.5913, 0.2039, 0.8658], ["O", 0.6497, 0.3514, 0.9579], ["O", 0.5911, 0.9532, 0.7438], ["O", 0.1826, 0.5958, 0.8186], ["Zr", 0.7093, 0.092, 0.7752], ["O", 0.845, 0.1516, 0.6439], ["O", 0.9803, 0.8011, 0.6929], ["Zr", 0.0119, 0.6512, 0.6663], ["Zr", 0.9881, 0.3332, 0.9341], ["Zr", 0.656, 0.4181, 0.8584], ["Ca", 0.1157, 0.2312, 0.7463], ["Zr", 0.5013, 0.5002, 0.7298], ["O", 0.4836, 0.6736, 0.9144], ["Zr", 0.7474, 0.4063, 0.7807], ["O", 0.3269, 0.1798, 0.962], ["O", 0.6541, 0.3313, 0.6423], ["O", 0.1821, 0.692, 0.6893], ["Zr", 0.1072, 0.6624, 0.7763], ["Zr", 0.0192, 0.1655, 0.6707], ["O", 0.4481, 0.7644, 0.8522], ["Ca", 0.8266, 0.5283, 0.9248], ["O", 0.0788, 0.7786, 0.7428], ["O", 0.4182, 0.3014, 0.8486], ["O", 0.5324, 0.9402, 0.8031], ["O", 0.3794, 0.5669, 0.7093], ["Ca", 0.6374, 0.7533, 0.8783], ["O", 0.8412, 0.8464, 0.9064], ["O", 0.7791, 0.9596, 0.8497], ["Ca", 0.5974, 0.0073, 0.8535], ["O", 0.9993, 0.5203, 0.959], ["O", 0.334, 0.825, 0.9114], ["Zr", 0.4723, 0.3239, 0.9345]]}, "definitions": "The barrier for holes is the channel's valence edge less the insulator's, and that for electrons is the insulator's conduction edge less the channel's. By our own rule, the glass's valence edge passes over one filled level for every 20 anions, which in oxides usually puts it 0.2 to 0.7 eV under the highest, and with nitrogen can put it further. Its conduction edge passes over up to as many empty levels that are spread over fewer than ten atoms.", "run_times": ["r²SCAN and HSE06 on the channel's crystal (4 atoms): 11 s on 16 vCPUs (Intel Xeon).", "melt, quench and vibrations of the glass with PET-MAD, 6 runs (104 atoms): 931 to 984 s each on 4 vCPUs (Intel Xeon).", "r²SCAN relaxation of the glass in the DFT code, 6 runs (104 atoms): 106 to 472 s each on 16 vCPUs (AMD EPYC, Intel Xeon).", "levels of the glass in the DFT code, once with HSE06 and twice with dielectric-dependent PBE0, 6 runs (104 atoms): 231 to 384 s each on 16 vCPUs (AMD EPYC).", "melt and quench of the insulator on the channel with PET-MAD, 10 runs (286 atoms): 710 to 1,575 s each on 16 vCPUs (AMD EPYC, Intel Xeon).", "r²SCAN relaxation of the stack in the DFT code, 10 runs (376 atoms): 304 to 622 s each on 16 vCPUs (AMD EPYC, Intel Xeon)."]}